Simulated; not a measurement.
{"formula": "Ag3F4", "space_group": "P6_3/m", "property": "surface energy and work function", "of": {"face": "(1 0 -1 0)", "termination": "Ag, with AgF2 at 0.20 Å beneath it as cut"}, "method": {"name": "r²SCAN on a slab", "program": "dft", "known_error": "In our r²SCAN tests on four faces of Fe and Ni, work functions were 0.25 to 1.0 eV too low, and Fe's mean surface energy matched measurement; other magnets' are untested."}, "notes": ["The slab was started in the crystal's magnetic order, and no other was tried at the face.", "The surface stress is rough: in our test on one face of a metal, it went from 0.8 to 1.9 N/m with the mesh and the thickness.", "The cut breaks 5.9 Ag–F (2.21 Å) bonds per nm², besides 11.8 Ag–F (2.63 Å) contacts, for the two new faces together.", "The slab is bare and stoichiometric. A learned potential (PET-OMat) chose its cut and starting positions, from which r²SCAN relaxed it. A reconstruction may have been missed, and no other thickness was tried.", "The remaining notes are on the crystal's structure and ground state.", "Without a U, r²SCAN can turn an insulating oxide or halide with moments into a metal.", "r²SCAN can give a metal moments that are too large, or that the real one lacks, and can choose the wrong order."], "caution": "Some of these results are doubtful; see the notes after them.", "structure": {"cell": {"a": 7.331, "c": 4.608}, "sites": [["Ag", "6h", 0.0334, 0.3642, 0.25], ["F", "2c", "1/3", "2/3", 0.25], ["F", "6h", 0.3361, 0.2719, 0.25]], "relaxed_in": "r²SCAN", "starting_structure": "a calculated one from the Open Quantum Materials Database", "slab": {"atoms": 28, "thickness_A": 12.7, "surface_cell": {"a": 4.61, "b": 7.33, "gamma": 90.0}}}, "values": {"surface_energy_J_per_m2": 0.36, "work_function_eV": 5.98, "tensile_surface_stress_averaged_over_directions_N_per_m": 0.5, "outer_atoms_move_out_from_slab_middle_A": {"Ag": -0.38}}, "ground_state": {"method": "r²SCAN", "program": "dft", "energy_above_hull_meV_per_atom": 27, "magnetic_order": "ferromagnetic", "kind_of_order_is_decided_in_this_method": false}, "notes_on_the_results": {"notes": ["The atoms of so soft a crystal can stay where the learned potential left them, with forces under the limit, so the outer atoms' moves are unsure.", "Another cut of this face gives 0.42 J/m².", "The remaining notes are on the crystal's structure and ground state.", "The crystal lies 27 meV per atom above another structure of this formula, one built by analogy with a form of ErAg₅F₈, in space group I-42d.", "The magnetic order is undecided, since the lowest states are too close to rank with confidence."]}, "run_times": {"this_property": ["The learned potential PET-OMat, first guess at the structure, which DFT may not use (14 atoms): 9 s on 4 vCPUs (AMD EPYC).", "The learned potential PET-OMat, screening and relaxations of candidate slabs, 5 runs: from 62 s (at most 96 atoms, 1 face) to 9.9 min (at most 96 atoms, 12 faces) on 16 vCPUs, summing to 18 min.", "r²SCAN relaxation in a fixed cell, 4 runs (spin-polarised, cell with vacuum): from 36 s (42 atoms, 25 k-points, 4 steps) to 3.2 min (42 atoms, 25 k-points, 8 steps) on 16 vCPUs (AMD EPYC), summing to 6.1 min.", "r²SCAN single point, 7 runs (spin-polarised): from 21 s (14 atoms, 960 k-points) to 2.8 min (42 atoms, 56 k-points, cell with vacuum) on 16 vCPUs (AMD EPYC), summing to 8.5 min.", "Together these used 8.7 vCPU-hours.", "These runs were for 4 cuts of its faces together."]}}